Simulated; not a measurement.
{"formula": "AgCrSe2", "space_group": "R-3m", "property": "magnetic ground state among collinear orders", "method": {"name": "r²SCAN", "program": "dft", "known_error": "On insulators without a U in our tests, it told rightly whether a magnet has a net moment or is an antiferromagnet in 124 of 135, missed measured ordered moments by 0.4 μB on average, and gave an order to 9 of 22 that really have none. Its competing phases and elements may have used any of our builds. Put on one zero, their energies agreed within 0.13 meV per atom in nine of ten, but about one magnetic run in fifty ended in another state."}, "notes": ["The moments are spins alone, and a site's is that within a sphere whose radius is about 0.4 of its atom's shortest bond.", "The crystal lies 11 meV per atom above another structure of this formula, a measured one (COD 9012117) in space group R3m."], "caution": "Some of these results are doubtful; see the notes after them.", "values": {"magnetic_order": "antiferromagnetic", "kind_of_order_is_decided_in_this_method": true, "net_moment_μB_per_formula_unit": 0.0, "site_moments_μB": {"Cr": [2.9, -2.9], "Se": [0.09, -0.09]}, "list_of_orders": [{"order": "the ground state's order (spins opposed in none of the Cr–Cr pairs at 3.71 Å and all at 7.93 Å)", "energy_meV_per_magnetic_atom": -2.5}, {"order": "spins opposed in none of the Cr–Cr pairs at 3.71 Å and half at 7.93 Å", "energy_meV_per_magnetic_atom": -1.3}, {"order": "parallel spins", "energy_meV_per_magnetic_atom": 0}, {"order": "spins opposed in 1/3 of the Cr–Cr pairs at 3.71 Å and 5/6 at 7.93 Å", "energy_meV_per_magnetic_atom": 12.1}]}, "measured": ["Measured on AgCrSe2 (hexagonal delafossite-type, polar R3m): saturation moment per atom 0.7 μB (single crystal, in a saturating field, pulsed-field magnetization)."], "structure": {"cell": {"a": 3.714, "c": 22.907}, "sites": [["Ag", "3a", 0, 0, 0], ["Cr", "3b", 0, 0, 0.5], ["Se", "6c", 0, 0, 0.1081]], "relaxed_in": "r²SCAN", "starting_structure": "a calculated one from the Alexandria database"}, "ground_state": {"method": "r²SCAN", "program": "dft", "energy_above_hull_meV_per_atom": 11}, "notes_on_the_results": {"notes": ["By their coarse meshes of k-points, the list's energies can be several meV off.", "Spins are parallel out to 7.43 Å, and opposed in all of the Cr–Cr pairs at 7.93 Å and in all at 8.76 Å. The spins form alternating (001) layers, 7.6 Å apart.", "This is the lowest state found from nine collinear starts. The list's distances and energies, per Cr, are from rougher runs with fewer k-points, on the structure relaxed from parallel spins. With the full k-points, and relaxed only where that promised a gain, this state lies 2.5 meV per Cr below parallel spins. Relaxing this order promised next to no gain, so its structure is the one to which the parallel start relaxed. The list leaves out further states, from +13.6 up.", "Without a U, the gap in r²SCAN of a compound with moments on an open d shell can be several times too narrow."]}}